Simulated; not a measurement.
{"formula": "GdErH2Br4", "space_group": "P-6m2", "property": "effective masses", "method": {"name": "r²SCAN+rVV10 without spin–orbit coupling or phonons, as the bare bands' conductivity masses, averaged over each edge's carriers at 300 K", "program": "Our DFT code and BoltzTraP2 26.3.1"}, "notes": ["A carrier's mass is the harmonic mean over directions.", "The distance to the next band is the least at one k-point, among the states within 0.1 eV of the edge.", "The masses are averaged over magnetic domains.", "Spin–orbit coupling on its heavy atoms can change the masses markedly.", "Real 4f levels, which are left out, can lie within the gap, and then take the place of a band edge.", "The moments are held in their order, which a real crystal may have lost at 300 K. Another order, even of nearly the same energy, can halve or double a heavy mass.", "Values are capped at 50 mₑ. A heavier mass is only rough, and the interpolation's noise can make it far too light.", "The magnetic cell is 4 times as large as the crystal's primitive cell. That folds the bands, so the next band can be the same one, brought from another wavevector.", "The remaining notes are on the crystal's structure and ground state.", "Er is calculated as trivalent, with its 4f electrons held in the core, so their moment and levels are left out. Its PAW file is pslibrary's, regenerated with an added f projector that was set by agreement with VASP.", "The gap in r²SCAN+rVV10 is usually too narrow, but the 4f levels that are left out, above all Pr's and Tb's, can really lie inside a wide gap, and make the real one narrower still.", "r²SCAN+rVV10 can choose the wrong magnetic order, or give one to a crystal that really has none."], "caution": "Some of these results are doubtful; see the notes after them.", "values": {"electron_mass_mₑ": "over 50", "electron_masses_by_direction_mₑ": {"in the ab plane": "over 50", "along c": "over 50"}, "electron_density_of_states_mass_mₑ": 26, "effective_density_of_conduction_states_at_300_K_per_cm3": 3.2e+21, "distance_to_the_next_conduction_band_of_its_spin_eV": 0.0, "hole_mass_mₑ": 1.6, "hole_masses_by_direction_mₑ": {"in the ab plane": 1.9, "along c": 1.3}, "hole_density_of_states_mass_mₑ": 2.0, "effective_density_of_valence_states_at_300_K_per_cm3": 7.3e+19, "distance_to_the_next_valence_band_of_its_spin_eV": 0.28}, "structure": {"cell": {"a": 3.811, "c": 13.971}, "sites": [["Gd", "1a", 0, 0, 0], ["Er", "1b", 0, 0, 0.5], ["H", "1c", "1/3", "2/3", 0], ["H", "1f", "2/3", "1/3", 0.5], ["Br", "2h", "1/3", "2/3", 0.3655], ["Br", "2i", "2/3", "1/3", 0.1386]], "relaxed_in": "r²SCAN+rVV10", "starting_structure": "a calculated one from the Open Quantum Materials Database"}, "ground_state": {"method": "r²SCAN+rVV10", "program": "our DFT code", "energy_above_hull_meV_per_atom": 3, "magnetic_order_without_the_4f_moments_of_Er": "antiferromagnetic"}, "notes_on_the_results": {"notes": ["Electrons: 140 mₑ in the ab plane and over 15000 along c, with a harmonic mean of 210. Their density-of-states mass, with all bands and valleys, is 25.6 mₑ. At the edge's own wavevector, the next band of its spin lies 0.02 eV higher. Among the states within 0.1 eV of the edge, that vertical distance falls to zero.", "The conduction bottom is probably gadolinium's empty 4f level, as it chiefly was in 161 of the 162 similar crystals with such heavy electrons whose edges we analysed. The electrons' masses then depend strongly on where that level falls, and in one repeat a second code's was nearly three times as heavy."], "on_the_method": {"known_error": "We have no test on magnets or on bands as narrow as its electrons', whose masses depend strongly on the functional, and whose real carriers often hop as small polarons."}}, "run_times": {"this_property": ["Our DFT code, r²SCAN+rVV10 single point with band energies, 8 runs (32 atoms, 144 k-points, spin-polarised): from 44 s (bands at 1 k-point) to 12 min (bands at 160 k-points) on 16 vCPUs, summing to 50 min.", "BoltzTraP2, band interpolation and Boltzmann transport (32 atoms, 32 bands, 328 irreducible k-points): 6 s on 4 vCPUs (Intel Xeon).", "Together these used 13 vCPU-hours."]}}